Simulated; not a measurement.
{"formula": "Sc3ZrAl8", "space_group": "R3m", "property": "surface energy and work function", "of": {"face": "(0 1 -1 2)", "terminations": ["2 Sc, with 2 Al at 0.54 Å beneath it as cut", "6 Al, with ScZr at 1.63 Å beneath it as cut"]}, "method": {"name": "r²SCAN on a slab", "program": "dft", "known_error": "In our r²SCAN tests, work functions were 0.2 eV too low on average and up to 0.7 (37 faces of 16 crystals), and five elements' mean surface energies within 21% of measurement; compounds' are untested."}, "notes": ["The surface stress is rough: in our test on one face of a metal, it went from 0.8 to 1.9 N/m with the mesh and the thickness.", "The cut breaks 30.5 Sc–Al (3.11 to 3.14 Å), 12.2 Al–Al (2.65 to 2.68 Å), 6.1 Zr–Al (3.12 to 3.13 Å), 2.0 Sc–Sc (3.27 Å) and 2.0 Sc–Zr (3.26 Å) bonds per nm², for the two new faces together.", "The slab's two sides differ, so its energy and stress are their means, and any pair of numbers is in the order of the terminations.", "The slab is bare and stoichiometric. A learned potential (PET-OMat) chose its cut and starting positions, from which r²SCAN relaxed it, with its middle held. A reconstruction may have been missed, and no other thickness was tried."], "structure": {"cell": {"a": 5.33, "c": 26.115}, "sites": [["Sc", "3a", 0, 0, 0], ["Sc", "3a", 0, 0, 0.1249], ["Sc", "3a", 0, 0, 0.5002], ["Zr", "3a", 0, 0, 0.6251], ["Al", "3a", 0, 0, 0.3127], ["Al", "3a", 0, 0, 0.8124], ["Al", "9b", 0.1669, 0.8331, 0.3953], ["Al", "9b", 0.1665, 0.8335, 0.8965]], "relaxed_in": "r²SCAN", "starting_structure": "a calculated one from the Alexandria database", "slab": {"atoms": 36, "thickness_A": 13.1, "surface_cell": {"a": 5.33, "b": 9.23, "gamma": 90.0}}}, "values": {"mean_surface_energy_J_per_m2": 1.46, "work_function_eV": [3.62, 4.31], "mean_tensile_surface_stress_averaged_over_directions_N_per_m": 1.5, "outer_atoms_move_out_from_slab_middle_A": [{"Sc": -0.15}, {"Al": -0.05}]}, "ground_state": {"method": "r²SCAN", "program": "dft", "energy_above_hull_meV_per_atom": 0, "magnetic_order": "none"}, "run_times": {"this_property": ["The learned potential PET-OMat, first guess at the structure, which DFT may not use (12 atoms): 7 s on 4 vCPUs (AMD EPYC).", "The learned potential PET-OMat, screening and relaxations of candidate slabs, 3 runs (at most 112 atoms): from 59 s (1 face) to 4.1 min (12 faces) on 16 vCPUs (AMD EPYC), summing to 7.0 min.", "r²SCAN relaxation in a fixed cell, 5 runs (cell with vacuum): from 13 s (24 atoms, 49 k-points, 4 steps) to 1.9 min (72 atoms, 16 k-points, 5 steps) on 16 vCPUs, summing to 4.2 min.", "r²SCAN single point, 9 runs: from 18 s (24 atoms, 121 k-points, cell with vacuum) to 2.5 min (72 atoms, 36 k-points, cell with vacuum) on 16 vCPUs (Intel Xeon), summing to 9.1 min.", "Together these used 5.4 vCPU-hours.", "These runs were for 5 cuts of its faces together."]}}